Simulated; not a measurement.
{"formula": "PrCoSb3", "space_group": "Pbcm", "property": "magnetic ground state among collinear orders", "method": {"name": "r²SCAN", "program": "our DFT code", "known_error": "On metals of V to Ni other than oxides and halides in our tests, it told rightly whether a magnet has a net moment or is an antiferromagnet in 82 of 96, made strong magnets' net moments 14% too large on average, and gave moments to 13 of 22 that have no magnetic order. Its competing phases and elements may have used any of our builds. Put on one zero, their energies agreed within 0.13 meV per atom in nine of ten, but about one magnetic run in fifty ended in another state."}, "notes": ["The moments are spins alone, and a site's is that within a sphere whose radius is about 0.4 of its atom's shortest bond.", "Pr is calculated as trivalent, with its 4f electrons held in the core, so their moment and levels are left out. Its PAW file is pslibrary's, regenerated with an added f projector that was set by agreement with VASP.", "r²SCAN puts the magnetic metals Cr, Fe and Co too low in energy beside many of their compounds, so one that has been made can seem unstable, most of all where that element is among its competing phases.", "Plain r²SCAN's moments in the antiferromagnetic metals that we tested were about right where the measured ones are large, but 1 to 2 μB too high where those are about 2 μB or less. Plain r²SCAN also gives moments, small or large, to many metals that have no magnetic order."], "caution": "Some of these results are doubtful; see the notes after them.", "structure": {"cell": {"a": 12.928, "b": 6.148, "c": 12.128}, "sites": [["Pr", "4c", 0.2009, 0.25, 0], ["Pr", "4d", 0.1969, 0.724, 0.25], ["Co", "8e", 0.4054, 0.5403, 0.6354], ["Sb", "4c", 0.473, 0.25, 0], ["Sb", "4c", 0.7151, 0.25, 0], ["Sb", "4d", 0.2912, 0.2308, 0.25], ["Sb", "4d", 0.4449, 0.6125, 0.25], ["Sb", "8e", 0.0023, 0.5137, 0.6242]], "relaxed_in": "r²SCAN", "starting_structure": "a calculated one from the Materials Project"}, "values": {"magnetic_order_without_4f_moments": "antiferromagnetic", "kind_of_order_is_decided_in_this_method": false, "net_moment_without_4f_moments_μB_per_formula_unit": 0.0, "site_moments_without_4f_moments_μB": {"Co": [0.47, -0.47]}, "list_of_orders": [{"order": "the ground state's order (spins opposed in all of the Co–Co pairs at 2.79 Å and all at 10.96 Å)", "energy_meV_per_magnetic_atom": -1.5}, {"order": "spins opposed in all of the Co–Co pairs at 2.79 Å and none at 10.96 Å (0.3 μB on Co)", "energy_meV_per_magnetic_atom": -1.1}, {"order": "no moments", "energy_meV_per_magnetic_atom": 0}]}, "ground_state": {"method": "r²SCAN", "program": "our DFT code", "energy_above_hull_meV_per_atom": 64}, "notes_on_the_results": {"notes": ["By their coarse meshes of k-points, the list's energies can be several meV off.", "The magnetic order is undecided, since the lowest states are too close to rank with confidence. The values are for one of them. Spins are opposed in all of the Co–Co pairs at 2.78 Å and in all at 3.93 Å. The spins form alternating (012) layers, 2.2 Å apart. DFT often gives a metal weak moments, outside its 4f shells, that the real one lacks, so this one's may not be real. In the real crystal, ordered 4f spins can induce such weak moments, and set their order.", "This is the lowest state found from 40 collinear starts. The list's distances and energies, per Co, are from rougher runs with fewer k-points, on the structure relaxed from parallel spins. With the two compared states relaxed and with the full k-points, this state lies 1.9 meV per Co below the state without moments.", "A further run with spin–orbit coupling didn't finish."]}}